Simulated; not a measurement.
{"formula": "NaBr", "space_group": "Fm-3m", "property": "the gap and the moments in a hybrid functional", "method": {"name": "a hybrid functional, starting from the crystal as relaxed in r²SCAN+rVV10", "program": "dft", "settings": {"hybrid": "B3LYP"}, "run_in": "B3LYP", "as_run": ["The DFT code calculated the crystal as relaxed in r²SCAN+rVV10, with no atom moved, in B3LYP, which has 20% exact exchange at every range, with parameters fitted to molecules."], "in_general": "Bands and any moments are made self-consistent in the hybrid from the ground state's magnetic order, with atoms held and without spin–orbit coupling. The less a crystal screens, the more exact exchange it needs. In our tests against 125 nonmagnetic solids' measured gaps, HSE06 was mostly nearer where PBE0 gave under 5 eV, which averaged 0.5 too wide. PBE0 was nearer above. Beyond 6.5 eV both fell short. The DFT code gives the levels and the moments, and our own scripts find the band edges among them."}, "notes": ["The DFT code calculated the crystal as relaxed in r²SCAN+rVV10, with no atom moved, in B3LYP, which has 20% exact exchange at every range, with parameters fitted to molecules."], "structure": {"cell": {"a": 5.897}, "sites": [["Na", "4a", 0, 0, 0], ["Br", "4b", 0.5, 0.5, 0.5]], "relaxed_in": "r²SCAN+rVV10", "starting_structure": "a measured one from the Crystallography Open Database"}, "values": {"band_gap_by_B3LYP_in_eV": 5.84}, "notes_on_the_results": {"notes": ["Band gap (B3LYP): 5.84 eV, direct, at Γ. r²SCAN+rVV10's own gap is 4.99 eV, and direct."]}, "run_times": {"this_calculation": ["B3LYP single point with band energies (2 atoms, 5×5×5 k-mesh, bands at 1 k-point): 6 s on 16 vCPUs (Intel Xeon)."]}}